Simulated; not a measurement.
{"formula": "Mg2SnO4", "space_group": "Pbam", "property": "lattice thermal conductivity", "of": {"temperature_K": 300}, "method": {"name": "the phonons' Boltzmann equation with three-phonon, four-phonon and isotope scattering, and wave-like tunnelling between branches, on forces from r²SCAN", "program": "The DFT code, phono3py 4.13 and FourPhonon 1.3, with our own scripts for the force constants", "known_error": "In our test of r²SCAN near 300 K on 44 crystals that are bonded in three dimensions, it lay typically 13% above single crystals' measured values and 50% above polycrystals', and one in ten was off by a factor of 2."}, "notes": ["The conductivity is a mean over directions, for the perfect lattice as it is at 0 K, whether or not that survives to this temperature.", "The force constants were fitted to the forces in 100 randomly displaced supercells, with Born charges found by perturbation theory with r²SCAN.", "The strongest bonds set the cubic forces' share, which says little of a loosely held atom.", "The carriers' medians are weighted by the heat that each mode carries, and that of the free path needn't be the product of the other two. These medians follow whichever modes still carry the heat, so more scattering can raise them.", "Branches are counted from the lowest at each wavevector.", "The phonons' mesh has 585 wavevectors, and a listed mode's share of the heat is that of all its equivalent wavevectors together. The modes nearest Γ also stand for the longer waves that the mesh misses, so their shares, and those of the lowest frequencies, depend on the mesh.", "Tunnelling between branches is in the conductivity, and is left out of the shares of the heat and of the medians.", "The crystal is taken as perfectly ordered, and any mixing of its elements on one kind of site, as in a solid solution, would usually lower the conductivity, and greatly if their masses differ widely.", "An element's sites are numbered in the order in which the structure lists them.", "Wavevectors q are in the reciprocal axes of the conventional cell.", "The values leave out spin–orbit coupling.", "The remaining notes are on the crystal's structure and ground state.", "The gap in r²SCAN is typically 20 to 30% too narrow, by our tests."], "caution": "The crystal's structure or ground state is in some doubt; see the notes after the results.", "structure": {"cell": {"a": 5.149, "b": 9.828, "c": 3.069}, "sites": [["Mg", "4g", 0.0191, 0.288, 0], ["Sn", "2b", 0, 0, 0.5], ["O", "4g", 0.2097, 0.0886, 0], ["O", "4h", 0.2196, 0.8243, 0.5]], "relaxed_in": "r²SCAN", "starting_structure": "a calculated one from the Alexandria database"}, "values": {"conductivity_W_per_m_K": 10, "conductivity_by_axis_W_per_m_K": {"a": 9.0, "b": 9.0, "c": 13}, "isotopically_pure_conductivity_W_per_m_K": 11, "conductivity_in_100_nm_grains_W_per_m_K": 7.1, "conductivity_by_axis_within_one_100_nm_grain_W_per_m_K": {"a": 5.7, "b": 5.1, "c": 11}, "frequency_below_which_heat_is_carried_in_100_nm_grains_cm-1": {"50%": 135, "90%": 339}, "percent_of_heat_by_the_lowest_three_branches_in_100_nm_grains": 45, "lattice_thermal_diffusivity_mm2_per_s": 3.7, "isochoric_heat_capacity_MJ_per_m3_K": 2.8, "heat_carriers": {"median_free_path_nm": 26, "median_speed_km_per_s": 4.1, "median_lifetime_ps": 6.4, "percent_of_heat_capacity_that_carries_half_the_heat": 1.2}, "frequency_below_which_heat_is_carried_cm-1": {"50%": 93, "90%": 285}, "percent_of_heat_by_frequency_cm-1": {"0 to 50": 20, "50 to 100": 32, "100 to 150": 17, "150 to 200": 12, "200 to 250": 6, "250 to 300": 4, "300 to 350": 3, "350 to 400": 2, "over 400": 5}, "percent_of_heat_by_branch": {"1": 15, "2": 24, "3": 21, "4": 6, "5": 7, "6": 3, "7 to 42": 24}, "modes_that_carry_the_most_heat": [{"branch": 3, "at": "q = (0, 1/5, 0)", "equivalent_wavevectors": 2, "frequency_cm-1": 50, "speed_km_per_s": 7.2, "lifetime_ps": 77, "percent_of_heat": 6.1}, {"branch": 2, "at": "q = (1/9, 1/5, 0)", "equivalent_wavevectors": 4, "frequency_cm-1": 45, "speed_km_per_s": 4.3, "lifetime_ps": 81, "percent_of_heat": 4.3}, {"branch": 3, "at": "q = (1/9, 0, 0)", "equivalent_wavevectors": 2, "frequency_cm-1": 55, "speed_km_per_s": 7.3, "lifetime_ps": 36, "percent_of_heat": 3.1}, {"branch": 2, "at": "q = (1/9, 0, 1/13)", "equivalent_wavevectors": 4, "frequency_cm-1": 55, "speed_km_per_s": 5.2, "lifetime_ps": 33, "percent_of_heat": 2.8}, {"branch": 2, "at": "q = (1/9, 1/5, 1/13)", "equivalent_wavevectors": 8, "frequency_cm-1": 63, "speed_km_per_s": 4.8, "lifetime_ps": 17, "percent_of_heat": 2.1}, {"branch": 3, "at": "q = (1/9, 1/5, 0)", "equivalent_wavevectors": 4, "frequency_cm-1": 73, "speed_km_per_s": 7.1, "lifetime_ps": 13, "percent_of_heat": 1.8}, {"branch": 1, "at": "q = (0, 1/5, 0)", "equivalent_wavevectors": 2, "frequency_cm-1": 31, "speed_km_per_s": 4.5, "lifetime_ps": 48, "percent_of_heat": 1.5}, {"branch": 3, "at": "q = (1/9, 1/5, 1/13)", "equivalent_wavevectors": 8, "frequency_cm-1": 92, "speed_km_per_s": 6.8, "lifetime_ps": 5.6, "percent_of_heat": 1.4}], "heat_capacity_weighted_anharmonic_linewidth_percent_of_frequency": 2.0, "cubic_forces_at_classical_thermal_displacements_percent_of_harmonic": 14, "four_phonon_percent_of_heat_carrying_phonons_scattering": 7, "tunnelling_percent_of_conductivity": 4}, "ground_state": {"method": "r²SCAN", "program": "dft", "energy_above_hull_meV_per_atom": 43, "magnetic_order": "none"}, "notes_on_the_results": {"notes": ["The conductivity would be 8% higher without four-phonon scattering, and 2% lower in the relaxation-time approximation.", "Our own correction for the longest sound waves, which phono3py's mesh samples poorly, gives 12% of the conductivity.", "The grains' walls are taken to scatter every phonon. The conductivity in grains includes 0.46 W/(m K) of tunnelling, which was calculated again with the walls' scattering added to the modes' widths. The values by axis within one grain include tunnelling.", "Tunnelling isn't calculated again for the mean values without four-phonon scattering and with one isotope of each element, but is held at 0.46 W/(m K).", "By the fitted force constants, the lowest optical mode at Γ is 111 cm⁻¹, moving the atoms mostly along c, with 46% of its kinetic energy on Sn, 34% on Mg and 20% on O (12% on O2); and the lowest mode of the waves that double the cell, at q = (0, 1/2, 0), is 74 cm⁻¹, moving the atoms mostly along c, with 55% of its kinetic energy on Sn, 24% on O (12% on O1 and 12% on O2) and 21% on Mg. A mode can be low because its atoms are heavy, so these shares needn't show which atom is held most loosely.", "A separate calculation of its harmonic spectrum, by frozen waves, found no imaginary mode at its own wavevectors.", "The remaining notes are on the crystal's structure and ground state.", "The crystal lies 43 meV per atom above another structure of this formula, one from Alexandria in space group P4_122."]}, "run_times": {"this_property": ["Drawing of randomly displaced supercells: 2 s on 4 vCPUs (AMD EPYC).", "r²SCAN single point, 66 runs: from 4 s (56 atoms, 2×2×2 k-mesh) to 16 s (70 atoms, 12 k-points) on 16 vCPUs (AMD EPYC), summing to 10 min.", "r²SCAN single point, 38 runs: from 11 s (42 atoms, 8 k-points) to 25 s (70 atoms, 4 k-points) on 4 vCPUs (AMD EPYC), summing to 11 min.", "r²SCAN DFPT permittivity and Born charges with their ground state (14 atoms, 64 k-points, further k-points of its own for the field's response): 13 s on 16 vCPUs (AMD EPYC).", "phono3py and FourPhonon, phonon Boltzmann transport with three-phonon scattering and randomly sampled four-phonon processes, after a fit of force constants to given forces (14 atoms, 585 three-phonon q-points): 5.7 min on 16 vCPUs (AMD EPYC).", "Together these used 5.1 vCPU-hours."]}}